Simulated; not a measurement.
{"material": "LaSn₃ on InAs(001)", "family": "metallic compounds on III–V and II–VI semiconductors", "design": {"semiconductor": "InAs", "face": "(001)", "contact": "LaSn3"}, "name": "LaSn₃ on InAs(001)", "semiconductor": "InAs", "semiconductor_face": "(001)", "contact": "LaSn3", "contact_structure": "relaxed from COD 5910073", "contact_space_group": "Pm-3m", "spin": "none, so any magnetic order is left out", "terminating_element": null, "segregated_element": null, "method": "Periodic cells of alternating semiconductor and contact, each with two interfaces and its own orientation of the contact, which takes the strain. The learned potential PET-MAD chose each cell's endings and arrangement. Our DFT code then relaxed all but the semiconductor's middle in r²SCAN (PAW, 480 eV). A barrier joins r²SCAN's Fermi level to the bulk's HSE06 band edges through the electrostatic potential in that middle, with spin–orbit coupling in the valence edge. It and the interface energy are means of the cell's two interfaces. The interface energy is against the bulk semiconductor and the strained contact, whose strain energy is the learned potential's, at the chemical potentials given, which are in the middle of any range that is left free, and against the pure element for any added atoms. That with no reservoir has each cell at the potentials that favour it least, of those that the two crystals allow. A relaxation has settled once its forces are under 0.12 eV/Å and the next step promises under 0.03 eV, or once they are under 0.35 eV/Å and two steps have gained under 0.03 eV.", "check_against_measurements": {"summary": "This method failed its comparison with measurements on such contacts. Against 47 published barriers of cleanly laid contacts on III–V crystals, nearly all pure metals and two on an antimony-covered face, it was 0.30 eV off (root mean square), and 0.19 eV too low on average. The difference between two contacts on one crystal was 0.22 eV off, which is worse than the 0.17 eV of predicting none, though the difference between two semiconductors under one metal did beat that. These compounds, the ordered alloys and interface energies are unchecked. So these values are this method's, and aren't known to be a real contact's.", "properties": {}}, "notes": ["arsenic's chemical potential is against its layers as r²SCAN relaxed them, which lie much further apart than in grey arsenic", "every interface is clean and at 0 K; the search lets the outer 3 to 4 Å of each crystal mix, which for a reactive metal can take up most or all of the contact, as that may be only 11 Å thick", "the search is short and can miss the lowest arrangement, and the barriers have no image lowering or band bending", "the k-mesh is shifted to leave out the zone's centre, so states at a band's very edge aren't sampled; a negative barrier means that the Fermi level lies in the band, and its size is rough", "VASP supplied the band edges' small steps from the k-mesh to the true extrema, and the spin–orbit shift"], "caution": "Some of these results are doubtful; see the notes after them.", "electron_barrier_eV": -0.83, "hole_barrier_eV": 1.08, "hse06_band_gap_eV": 0.25, "interface_energy_J_per_m2": -0.07, "interface_energy_with_no_reservoir_J_per_m2": 0.92, "values_are": "means over the cells", "cells_without_a_result": 0, "barrier_standard_error_eV": 0.14, "barrier_standard_error_is": "from the 0.14 eV by which such a contact's cells usually scatter", "chemical_potentials_against_the_elements_eV": {"In": -0.39, "As": -0.39, "La": -1.31, "Sn": -0.44}, "cells": [{"contact_face": "(100)", "contact_strains_percent": [0.6, 0.6], "area_angstrom2": 93.3, "formula": "As40In35La19Sn35", "electron_barrier_eV": -0.83, "hole_barrier_eV": 1.08, "interface_energy_J_per_m2": -0.07, "rough_electron_barriers_at_the_semiconductors_upper_and_lower_faces_from_the_field_in_its_middle_eV": [-0.7, -0.95], "k_mesh": [4, 4, 1], "largest_force_eV_per_angstrom": 0.087, "relaxation_settled": true, "thickest_mixed_layer_angstrom": 2.0, "contact_atoms": 54, "contact_atoms_over_3.6_angstrom_from_the_semiconductors": 40, "structure_from_the_learned_potential": {"lattice_angstrom": [[4.319, 8.638, 0.0], [-8.638, 4.319, 0.0], [-1.188, 3.992, 39.459]], "species": ["Sn", "Sn", "Sn", "Sn", "Sn", "Sn", "Sn", "Sn", "Sn", "La", "La", "La", "La", "La", "As", "As", "As", "As", "As", "In", "In", "In", "In", "In", "As", "As", "As", "As", "As", "In", "In", "In", "In", "In", "As", "As", "As", "As", "As", "In", "In", "In", "In", "In", "As", "As", "As", "As", "As", "In", "In", "In", "In", "In", "As", "As", "As", "As", "As", "In", "In", "In", "In", "In", "As", "As", "As", "As", "As", "In", "In", "In", "In", "In", "As", "As", "As", "As", "As", "In", "In", "In", "In", "In", "La", "As", "As", "As", "As", "As", "La", "Sn", "La", "La", "La", "La", "Sn", "Sn", "Sn", "Sn", "Sn", "Sn", "Sn", "Sn", "Sn", "La", "La", "La", "La", "Sn", "Sn", "Sn", "Sn", "Sn", "Sn", "Sn", "Sn", "Sn", "Sn", "Sn", "Sn", "La", "La", "La", "La", "Sn", "Sn", "Sn", "Sn"], "cartesian_positions_angstrom": [[-4.834, 3.364, -13.986], [-3.196, 10.507, -14.012], [-2.456, 7.157, -13.811], [-6.075, 6.198, -13.902], [-0.026, 0.339, -13.864], [0.226, 8.707, -13.766], [0.562, 4.088, -13.838], [2.255, 6.442, -13.723], [-2.198, 4.198, -13.003], [-0.054, 6.495, -11.334], [-4.286, 6.423, -11.12], [0.069, 2.184, -11.17], [-0.024, 10.745, -11.047], [-4.384, 10.874, -11.033], [-6.444, 8.635, -10.23], [2.138, 8.662, -10.22], [-6.48, 4.311, -10.208], [-2.194, 8.624, -10.199], [-2.157, 4.314, -10.111], [-0.017, 8.585, -8.42], [0.105, 4.335, -8.413], [-4.32, 8.624, -8.395], [4.292, 8.667, -8.394], [-4.408, 4.303, -8.357], [-0.004, 10.756, -6.917], [-4.321, 6.473, -6.899], [-4.32, 10.801, -6.922], [0.006, 2.18, -6.911], [0.005, 6.464, -6.901], [2.16, 6.478, -5.344], [-2.16, 2.16, -5.344], [-2.16, 6.478, -5.344], [-2.16, 10.797, -5.344], [-6.478, 6.478, -5.344], [2.16, 8.638, -3.818], [-2.16, 4.319, -3.818], [-2.16, 8.638, -3.818], [-6.478, 4.319, -3.818], [2.16, 4.319, -3.818], [-4.319, 8.638, -2.29], [0.0, 0.0, -2.29], [0.0, 4.319, -2.29], [0.0, 8.638, -2.29], [-4.319, 4.319, -2.29], [-4.319, 10.797, -0.764], [0.0, 2.16, -0.764], [0.0, 6.478, -0.764], [-4.319, 2.16, -0.764], [-4.319, 6.478, -0.764], [-2.16, 6.478, 0.764], [-2.16, 10.797, 0.764], [-6.478, 6.478, 0.764], [2.16, 6.478, 0.764], [-2.16, 2.16, 0.764], [-2.16, 8.638, 2.29], [-6.478, 4.319, 2.29], [2.16, 4.319, 2.29], [2.16, 8.638, 2.29], [-2.16, 4.319, 2.29], [0.0, 4.319, 3.818], [0.0, 8.638, 3.818], [-4.319, 4.319, 3.818], [-4.319, 8.638, 3.818], [4.319, 8.638, 3.818], [0.0, 6.478, 5.344], [-4.319, 2.16, 5.344], [-4.319, 6.478, 5.344], [-4.319, 10.797, 5.344], [0.0, 2.16, 5.344], [-6.479, 6.523, 6.798], [2.144, 6.424, 6.85], [-2.182, 2.168, 6.87], [-2.125, 6.434, 6.871], [-2.157, 10.762, 6.844], [-6.476, 4.354, 8.278], [-1.998, 8.618, 8.433], [-2.138, 4.298, 8.46], [2.112, 4.268, 8.465], [2.024, 8.619, 8.542], [-4.358, 4.705, 9.799], [-8.572, 4.359, 9.806], [-4.155, 8.639, 9.854], [-0.151, 9.014, 10.314], [-0.379, 3.986, 10.454], [1.864, 6.306, 10.502], [-4.841, 6.718, 11.51], [-4.005, 10.885, 11.554], [-4.415, 2.719, 11.53], [-0.42, 1.6, 11.874], [-0.08, 7.317, 12.539], [-6.51, 4.628, 12.798], [-2.562, 2.802, 13.518], [-2.867, 6.191, 13.722], [0.65, 3.975, 13.645], [-1.319, 9.817, 13.808], [2.687, 8.153, 13.828], [-4.714, 9.16, 13.813], [-5.707, 6.769, 15.711], [-4.652, 3.828, 15.705], [-3.419, 11.445, 15.82], [-0.069, 1.595, 15.915], [1.907, 5.884, 16.141], [-1.187, 4.85, 16.212], [0.775, 9.154, 16.254], [-2.285, 8.035, 16.326], [-1.342, 10.394, 18.469], [3.08, 8.075, 18.345], [-3.611, 5.807, 18.305], [0.966, 3.687, 18.453], [-6.761, 4.857, 18.444], [-2.337, 2.672, 18.37], [-4.505, 9.142, 18.356], [-0.234, 7.0, 18.518], [-4.522, 3.846, 20.867], [-0.272, 1.531, 20.724], [-2.466, 8.097, 20.8], [2.083, 5.945, 20.705], [-3.496, 11.329, 20.832], [0.877, 9.172, 20.775], [-5.489, 6.976, 20.799], [-1.405, 4.878, 20.67], [-1.276, 10.323, 23.152], [2.985, 8.014, 23.18], [-3.425, 5.929, 23.32], [0.841, 3.812, 22.866], [-6.722, 4.907, 23.069], [-2.318, 2.695, 23.044], [-4.497, 9.15, 23.256], [-0.232, 6.994, 22.901]]}, "structure_relaxed_in_r2scan": {"lattice_angstrom": [[4.319, 8.638, 0.0], [-8.638, 4.319, 0.0], [-1.104, 4.047, 39.543]], "species": ["Sn", "Sn", "Sn", "Sn", "Sn", "Sn", "Sn", "Sn", "Sn", "La", "La", "La", "La", "La", "As", "As", "As", "As", "As", "In", "In", "In", "In", "In", "As", "As", "As", "As", "As", "In", "In", "In", "In", "In", "As", "As", "As", "As", "As", "In", "In", "In", "In", "In", "As", "As", "As", "As", "As", "In", "In", "In", "In", "In", "As", "As", "As", "As", "As", "In", "In", "In", "In", "In", "As", "As", "As", "As", "As", "In", "In", "In", "In", "In", "As", "As", "As", "As", "As", "In", "In", "In", "In", "In", "La", "As", "As", "As", "As", "As", "La", "Sn", "La", "La", "La", "La", "Sn", "Sn", "Sn", "Sn", "Sn", "Sn", "Sn", "Sn", "Sn", "La", "La", "La", "La", "Sn", "Sn", "Sn", "Sn", "Sn", "Sn", "Sn", "Sn", "Sn", "Sn", "Sn", "Sn", "La", "La", "La", "La", "Sn", "Sn", "Sn", "Sn"], "cartesian_positions_angstrom": [[-4.837, 3.146, -14.1], [-3.263, 10.554, -14.108], [-2.478, 7.235, -13.825], [-6.07, 6.076, -13.904], [-0.134, 0.408, -13.886], [0.188, 8.68, -13.737], [0.619, 4.064, -13.78], [2.212, 6.483, -13.713], [-2.254, 4.282, -13.144], [-0.03, 6.495, -11.285], [-4.289, 6.448, -11.144], [0.064, 2.165, -11.182], [-0.01, 10.766, -11.101], [-4.378, 10.862, -11.108], [-6.407, 8.646, -10.216], [2.147, 8.66, -10.199], [-6.483, 4.314, -10.174], [-2.182, 8.636, -10.167], [-2.145, 4.297, -10.152], [-0.002, 8.608, -8.414], [0.083, 4.339, -8.439], [-4.312, 8.632, -8.393], [4.297, 8.665, -8.391], [-4.376, 4.313, -8.376], [0.001, 10.773, -6.886], [-4.319, 6.478, -6.869], [-4.321, 10.805, -6.886], [0.008, 2.185, -6.887], [0.006, 6.471, -6.88], [2.16, 6.478, -5.344], [-2.16, 2.16, -5.344], [-2.16, 6.478, -5.344], [-2.16, 10.797, -5.344], [-6.478, 6.478, -5.344], [2.16, 8.638, -3.818], [-2.16, 4.319, -3.818], [-2.16, 8.638, -3.818], [-6.478, 4.319, -3.818], [2.16, 4.319, -3.818], [-4.319, 8.638, -2.29], [0.0, 0.0, -2.29], [0.0, 4.319, -2.29], [0.0, 8.638, -2.29], [-4.319, 4.319, -2.29], [-4.319, 10.797, -0.764], [0.0, 2.16, -0.764], [0.0, 6.478, -0.764], [-4.319, 2.16, -0.764], [-4.319, 6.478, -0.764], [-2.16, 6.478, 0.764], [-2.16, 10.797, 0.764], [-6.478, 6.478, 0.764], [2.16, 6.478, 0.764], [-2.16, 2.16, 0.764], [-2.16, 8.638, 2.29], [-6.478, 4.319, 2.29], [2.16, 4.319, 2.29], [2.16, 8.638, 2.29], [-2.16, 4.319, 2.29], [0.0, 4.319, 3.818], [0.0, 8.638, 3.818], [-4.319, 4.319, 3.818], [-4.319, 8.638, 3.818], [4.319, 8.638, 3.818], [0.0, 6.478, 5.344], [-4.319, 2.16, 5.344], [-4.319, 6.478, 5.344], [-4.319, 10.797, 5.344], [0.0, 2.16, 5.344], [-6.479, 6.522, 6.822], [2.155, 6.429, 6.867], [-2.184, 2.145, 6.908], [-2.128, 6.433, 6.894], [-2.158, 10.762, 6.857], [-6.469, 4.345, 8.249], [-1.995, 8.622, 8.413], [-2.125, 4.29, 8.455], [2.151, 4.286, 8.43], [2.036, 8.596, 8.525], [-4.355, 4.687, 9.789], [-8.559, 4.32, 9.805], [-4.13, 8.651, 9.874], [-0.152, 9.0, 10.324], [-0.406, 3.979, 10.507], [1.848, 6.261, 10.54], [-4.858, 6.702, 11.458], [-4.008, 10.863, 11.535], [-4.444, 2.705, 11.507], [-0.402, 1.609, 11.835], [-0.085, 7.357, 12.548], [-6.524, 4.666, 12.789], [-2.581, 2.826, 13.5], [-2.844, 6.21, 13.678], [0.646, 4.005, 13.663], [-1.378, 9.845, 13.796], [2.688, 8.166, 13.809], [-4.723, 9.119, 13.873], [-5.695, 6.783, 15.774], [-4.596, 3.821, 15.767], [-3.472, 11.409, 15.852], [-0.033, 1.579, 15.9], [1.894, 5.926, 16.123], [-1.214, 4.895, 16.179], [0.74, 9.113, 16.209], [-2.263, 8.015, 16.278], [-1.342, 10.385, 18.409], [3.08, 8.096, 18.349], [-3.576, 5.837, 18.334], [0.875, 3.699, 18.428], [-6.74, 4.86, 18.424], [-2.379, 2.684, 18.354], [-4.532, 9.147, 18.365], [-0.256, 7.01, 18.518], [-4.555, 3.852, 20.862], [-0.186, 1.483, 20.762], [-2.448, 8.092, 20.844], [2.02, 5.964, 20.72], [-3.488, 11.29, 20.828], [0.888, 9.204, 20.828], [-5.503, 7.052, 20.79], [-1.44, 4.849, 20.719], [-1.284, 10.321, 23.267], [2.99, 8.016, 23.266], [-3.404, 5.915, 23.412], [0.819, 3.812, 22.923], [-6.704, 4.903, 23.082], [-2.301, 2.689, 23.102], [-4.53, 9.152, 23.305], [-0.234, 6.991, 22.953]]}}], "notes_on_the_results": {"notes": ["in cell 1 the two interfaces together are rich in the semiconductor's anions, as the search could choose among a face's endings and add atoms; a real contact with fewer to draw on could have another barrier", "at electron barriers under 0.11 eV the Fermi level is inside r²SCAN's own conduction band, whose electrons may hold the barrier up", "in its cell the two crystals have mixed, so the interface isn't abrupt: the barrier there is that of the mixed layer found, and not of the contact's own crystal and face, and the interface energy includes the heat of that reaction, as far as this thin cell and short search let it go", "the search could add or remove atoms at the chemical potentials given, as if from a reservoir, and the interface energy includes what that gained; had the two crystals been their only source, with pure elements left over, the same cells would give 0.92 J/m², or less if those elements reacted in turn"]}, "run_times": ["structure search with the learned potential PET-MAD (129 atoms): 918 s on 16 vCPUs (AMD EPYC).", "r²SCAN relaxation in our DFT code (129 atoms): 138 s on 16 vCPUs (AMD EPYC).", "r²SCAN single point in our DFT code (129 atoms): 507 s on 60 vCPUs (Intel Xeon)."]}